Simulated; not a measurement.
{"material": "W(110) on RuO₂(110) (rutile structure)", "family": "metal films on ceramics with which they would react", "design": {"metal": "W(110)", "substrate": "RuO2(110)"}, "interface": "W(110) on RuO₂(110) (rutile structure)", "metal_structure": "bcc", "model": "A clean film on a clean face, at 0 K. It is strained to a common cell with at least six of its atoms to a layer, and never to a smaller one or a multiple of that, even where the two lattices match, so it usually meets the face at many different sites. The work of adhesion is the work to part them, or twice the metal's surface energy if that is less. The contact angle follows from it by the Young–Dupré equation.", "method": "r²SCAN+rVV10 with PAW at 450 eV, in the DFT code. The learned potential PET-MAD searched for the face's reconstruction and the film's placing, and DFT relaxed the lowest that it found, with the ceramic's lower half held and the film's outer layers rigid. There is no dipole correction. Each material's crystal and surface energy, and an insulator's band edges, were calculated once beforehand, and aren't among this design's timed runs.", "check_against_measurements": {"summary": "This method failed its check. On 45 pairs that would react, changes in the work of adhesion were 1.3 J/m² from those of liquid drops, mostly read at second hand, where 0.45 was allowed and predicting none gives 0.94. Under half of the large changes had the right sign. The drops' works were divided by 0.78, for temperature. A real drop lies on the products of its reaction, while this film lies on the unreacted crystal. The angle was not scored, and the height and any barrier are unchecked.", "properties": {}}, "caution": "Some of these results are doubtful; see the notes after them.", "work_of_adhesion_J_per_m2": 4.13, "work_to_part_J_per_m2": 4.13, "work_to_part_before_sides_relax_J_per_m2": 6.39, "work_to_part_by_PET_MAD_J_per_m2": 3.38, "given_back_as_sides_relax_J_per_m2": {"film": 0.45, "ceramic": 1.81}, "contact_angle_degrees": 87, "metal_surface_energy_J_per_m2": 3.91, "ceramic_surface_energy_mean_of_both_faces_J_per_m2": 1.71, "first_layer_above_highest_ceramic_atom_angstrom": 1.25, "first_layer_to_nearest_ceramic_atom": {"W–O": {"least_angstrom": 1.86, "mean_angstrom": 2.31, "film_atoms": 8, "film_atoms_near_the_least": 6, "near_means_within_angstrom": 0.35}, "W–Ru": {"least_angstrom": 2.29, "mean_angstrom": 2.8, "film_atoms": 8, "film_atoms_near_the_least": 1, "near_means_within_angstrom": 0.35}}, "in_the_top_angstrom_of_a_cell_of_the_bare_face": "1 O", "area_angstrom2": 58.8, "film_principal_strains": [0.0414, -0.0008], "angle_as_laid_between_film_shortest_in_plane_bond_and_face_shortest_repeat_degrees": 34.2, "k_mesh": [4, 3, 1], "crystals": ["RuO₂ is indexed in P42/mnm, with a = 4.467 Å, c = 3.104 Å, as DFT relaxed it. It started from the Crystallography Open Database's entry 9007541, which PET-MAD relaxed first."], "structure_relaxed_by_PET_MAD": {"cell_angstrom": [[-6.317, 0.0, 0.0], [0.0, -9.311, 0.0], [0.0, 0.0, 27.769]], "elements": ["O", "O", "O", "Ru", "Ru", "Ru", "Ru", "Ru", "Ru", "O", "O", "O", "O", "O", "O", "O", "O", "O", "O", "O", "O", "Ru", "Ru", "Ru", "Ru", "Ru", "Ru", "O", "O", "O", "O", "O", "O", "O", "O", "O", "O", "O", "O", "Ru", "Ru", "Ru", "Ru", "Ru", "Ru", "O", "O", "O", "O", "O", "O", "O", "O", "O", "W", "W", "W", "W", "W", "W", "W", "W", "W", "W", "W", "W", "W", "W", "W", "W", "W", "W", "W", "W", "W", "W", "W", "W", "W", "W", "W", "W", "W", "W", "W", "W"], "positions_angstrom": [[-3.16, -6.209, 5.5], [-3.16, -3.105, 5.5], [-3.16, -0.001, 5.5], [-0.001, -6.209, 6.749], [-0.001, -3.105, 6.749], [-0.001, -0.002, 6.749], [-3.16, -4.657, 6.582], [-3.16, -1.553, 6.582], [-3.16, -7.761, 6.582], [-5.114, -4.657, 6.62], [-5.114, -1.553, 6.62], [-5.114, -7.761, 6.62], [-1.205, -4.658, 6.62], [-1.205, -1.554, 6.62], [-1.205, -7.761, 6.62], [-3.159, -6.208, 7.896], [-3.159, -3.104, 7.896], [-3.159, -0.001, 7.896], [-0.0, -6.208, 8.608], [-0.0, -3.104, 8.608], [-0.0, -0.0, 8.608], [-3.159, -6.208, 9.824], [-3.159, -3.104, 9.824], [-3.159, 0.0, 9.824], [0.0, -4.656, 9.824], [0.0, -1.552, 9.824], [0.0, -7.76, 9.824], [-1.929, -4.656, 9.824], [-1.929, -1.552, 9.824], [-1.929, -7.76, 9.824], [-4.388, -4.656, 9.824], [-4.388, -1.552, 9.824], [-4.388, -7.76, 9.824], [-0.0, -6.188, 11.098], [0.003, -3.103, 11.08], [0.0, -0.019, 11.094], [-3.155, -6.211, 11.723], [-3.157, -3.104, 11.72], [-3.154, -0.002, 11.726], [-0.003, -6.282, 13.272], [-0.003, -3.108, 13.421], [-0.002, 0.067, 13.27], [-3.161, -4.664, 12.894], [-3.159, -1.55, 12.899], [-3.16, -7.762, 12.893], [-5.073, -4.714, 13.439], [-5.072, -1.5, 13.444], [-5.063, -7.762, 12.975], [-1.251, -4.713, 13.444], [-1.249, -1.5, 13.447], [-1.259, -7.763, 12.981], [-3.167, -6.191, 14.339], [-3.167, -3.109, 14.034], [-3.165, -0.015, 14.339], [-3.164, -3.1, 15.891], [-1.477, -0.76, 15.476], [-3.162, -7.76, 15.724], [-1.48, -5.449, 15.479], [-0.001, -3.104, 15.724], [-4.853, -0.756, 15.475], [-0.008, -7.76, 15.628], [-4.853, -5.45, 15.476], [-4.756, -3.105, 17.9], [-3.167, -0.772, 17.805], [-4.748, -7.76, 17.804], [-3.166, -5.437, 17.804], [-1.573, -3.105, 17.902], [-0.009, -0.765, 17.818], [-1.583, -7.76, 17.807], [-0.008, -5.444, 17.818], [-3.167, -3.104, 20.033], [-1.588, -0.776, 20.033], [-3.167, -7.76, 20.033], [-1.588, -5.432, 20.033], [-0.009, -3.104, 20.033], [-4.747, -0.776, 20.033], [-0.009, -7.76, 20.033], [-4.747, -5.432, 20.033], [-4.747, -3.104, 22.269], [-3.168, -0.776, 22.269], [-4.747, -7.76, 22.269], [-3.168, -5.432, 22.269], [-1.588, -3.104, 22.269], [-0.009, -0.776, 22.269], [-1.588, -7.76, 22.269], [-0.009, -5.432, 22.269]]}, "structure_relaxed_by_DFT": {"cell_angstrom": [[-6.317, 0.0, 0.0], [0.0, -9.311, 0.0], [0.0, 0.0, 27.769]], "elements": ["O", "O", "O", "Ru", "Ru", "Ru", "Ru", "Ru", "Ru", "O", "O", "O", "O", "O", "O", "O", "O", "O", "O", "O", "O", "Ru", "Ru", "Ru", "Ru", "Ru", "Ru", "O", "O", "O", "O", "O", "O", "O", "O", "O", "O", "O", "O", "Ru", "Ru", "Ru", "Ru", "Ru", "Ru", "O", "O", "O", "O", "O", "O", "O", "O", "O", "W", "W", "W", "W", "W", "W", "W", "W", "W", "W", "W", "W", "W", "W", "W", "W", "W", "W", "W", "W", "W", "W", "W", "W", "W", "W", "W", "W", "W", "W", "W", "W"], "positions_angstrom": [[-3.16, -6.209, 5.5], [-3.16, -3.105, 5.5], [-3.16, -0.001, 5.5], [-0.001, -6.209, 6.749], [-0.001, -3.105, 6.749], [-0.001, -0.002, 6.749], [-3.16, -4.657, 6.582], [-3.16, -1.553, 6.582], [-3.16, -7.761, 6.582], [-5.114, -4.657, 6.62], [-5.114, -1.553, 6.62], [-5.114, -7.761, 6.62], [-1.205, -4.658, 6.62], [-1.205, -1.554, 6.62], [-1.205, -7.761, 6.62], [-3.159, -6.208, 7.896], [-3.159, -3.104, 7.896], [-3.159, -0.001, 7.896], [-0.0, -6.208, 8.608], [-0.0, -3.104, 8.608], [-0.0, -0.0, 8.608], [-3.159, -6.208, 9.824], [-3.159, -3.104, 9.824], [-3.159, 0.0, 9.824], [0.0, -4.656, 9.824], [0.0, -1.552, 9.824], [0.0, -7.76, 9.824], [-1.929, -4.656, 9.824], [-1.929, -1.552, 9.824], [-1.929, -7.76, 9.824], [-4.388, -4.656, 9.824], [-4.388, -1.552, 9.824], [-4.388, -7.76, 9.824], [-0.001, -6.193, 11.095], [-0.001, -3.104, 11.062], [-0.001, -0.014, 11.095], [-3.162, -6.202, 11.712], [-3.161, -3.103, 11.719], [-3.162, -0.004, 11.712], [-0.004, -6.28, 13.295], [-0.004, -3.102, 13.449], [-0.004, 0.075, 13.296], [-3.163, -4.651, 12.868], [-3.163, -1.554, 12.869], [-3.163, -7.758, 12.827], [-5.062, -4.718, 13.433], [-5.062, -1.487, 13.434], [-5.04, -7.758, 12.996], [-1.264, -4.718, 13.433], [-1.264, -1.487, 13.434], [-1.286, -7.758, 12.994], [-3.164, -6.205, 14.361], [-3.163, -3.103, 14.022], [-3.164, 0.0, 14.361], [-3.163, -3.102, 15.88], [-1.5, -0.74, 15.471], [-3.162, -7.758, 15.757], [-1.5, -5.465, 15.47], [-0.005, -3.103, 15.734], [-4.828, -0.74, 15.47], [-0.004, -7.757, 15.651], [-4.827, -5.464, 15.47], [-4.753, -3.102, 17.889], [-3.163, -0.781, 17.794], [-4.745, -7.758, 17.797], [-3.163, -5.423, 17.794], [-1.573, -3.102, 17.889], [-0.005, -0.776, 17.79], [-1.581, -7.758, 17.798], [-0.005, -5.428, 17.791], [-3.163, -3.102, 20.022], [-1.584, -0.774, 20.022], [-3.163, -7.758, 20.022], [-1.584, -5.43, 20.022], [-0.005, -3.102, 20.022], [-4.743, -0.774, 20.022], [-0.005, -7.758, 20.022], [-4.743, -5.43, 20.022], [-4.743, -3.102, 22.258], [-3.163, -0.774, 22.258], [-4.743, -7.758, 22.258], [-3.163, -5.43, 22.258], [-1.584, -3.102, 22.258], [-0.005, -0.774, 22.258], [-1.584, -7.758, 22.258], [-0.005, -5.43, 22.258]]}, "notes_on_the_results": {"known_limit": "There is no Hubbard U, and no spin unless the metal is a magnet, so the oxide's metal ions at the cut face may be poorly described. ", "warnings": ["The ceramic's top, from which the height is taken, is at its highest O, and 0.21 Å above the bare face's. Of the atoms in its outer 1 Å, 6 of 7 O have risen by 0.21 to 0.41 Å, 3 of 3 Ru have risen by 0.40 to 0.55 Å and 1 of 7 O has sunk by 0.12 Å.", "The ceramic itself would cleave for less than the work of adhesion, at 3.43 J/m².", "By PET-MAD's energies of known phases, these two would react, by 0.72 eV an atom. This is their contact before any new phase has grown."]}, "run_times": ["search of a film's placings with PET-MAD (86 atoms): 95 s on 16 vCPUs (AMD EPYC).", "r²SCAN+rVV10 relaxation of a slab, 5 runs (32 to 86 atoms): 56 to 467 s each on 16 vCPUs (AMD EPYC, Intel Xeon)."]}